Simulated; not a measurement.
{"formula": "Ag2Nb4O11", "space_group": "R3c", "property": "electric field gradients and quadrupole couplings", "method": {"name": "r²SCAN", "program": "dft", "known_error": "In our tests on 74 crystals, 83 quadrupole couplings of various elements lay typically 10% from the measured ones, and within 25% four times in five, though small ones can be far off."}, "notes": ["The gradients are for atoms at rest. Vzz is the tensor's principal value of largest size. A coupling is the size of eQVzz/h, for the isotope's tabulated quadrupole moment Q (Stone, IAEA, INDC(NDS)-0833, 2021). A site's number counts its element's sites in the structure's order.", "The remaining notes are on the crystal's structure and ground state.", "A measured crystal that otherwise matches it is reported with a distortion to a lower symmetry, which the calculated one lacks.", "r²SCAN puts Cu's and Ag's filled d levels too high, so such a compound's gap is typically 0.8 to 1.5 eV too narrow, and can close."], "caution": "Some of these results are doubtful; see the notes after them.", "values": {"sites": {"Ag1": {"Vzz_1e21_V_per_m2": 2.11, "asymmetry": 0.0}, "Ag2": {"Vzz_1e21_V_per_m2": 2.34, "asymmetry": 0.0}, "Nb1": {"Vzz_1e21_V_per_m2": 3.02, "asymmetry": 0.0, "Vzz_axis": "along c", "isotope": "93Nb", "quadrupole_coupling_size_MHz": 23.4, "highest_NQR_line_MHz": 3.89}, "Nb2": {"Vzz_1e21_V_per_m2": 11.5, "asymmetry": 0.53, "Vzz_axis": "at 89° to its shortest bond (to O)", "isotope": "93Nb", "quadrupole_coupling_size_MHz": 89.2, "highest_NQR_line_MHz": 14.5}, "O1": {"Vzz_1e21_V_per_m2": -1.77, "asymmetry": 0.0, "isotope": "17O", "quadrupole_coupling_size_MHz": 1.1, "highest_NQR_line_MHz": 0.329}, "O2": {"Vzz_1e21_V_per_m2": -1.42, "asymmetry": 0.0, "isotope": "17O", "quadrupole_coupling_size_MHz": 0.881, "highest_NQR_line_MHz": 0.264}, "O3": {"Vzz_1e21_V_per_m2": -1.62, "asymmetry": 0.98, "isotope": "17O", "quadrupole_coupling_size_MHz": 1.0, "highest_NQR_line_MHz": 0.266}, "O4": {"Vzz_1e21_V_per_m2": 1.52, "asymmetry": 0.75, "isotope": "17O", "quadrupole_coupling_size_MHz": 0.941, "highest_NQR_line_MHz": 0.259}, "O5": {"Vzz_1e21_V_per_m2": 2.61, "asymmetry": 0.49, "isotope": "17O", "quadrupole_coupling_size_MHz": 1.62, "highest_NQR_line_MHz": 0.465}}}, "structure": {"cell": {"a": 6.208, "c": 37.245}, "sites": [["Ag", "6a", 0, 0, 0], ["Ag", "6a", 0, 0, 0.1585], ["Nb", "6a", 0, 0, 0.3272], ["Nb", "18b", 0.0038, 0.3663, 0.0795], ["O", "6a", 0, 0, 0.2405], ["O", "6a", 0, 0, 0.4263], ["O", "18b", 0.0356, 0.2772, 0.3634], ["O", "18b", 0.0833, 0.3878, 0.4685], ["O", "18b", 0.0856, 0.4176, 0.2484]], "relaxed_in": "r²SCAN", "starting_structure": "a calculated one from the Materials Project"}, "ground_state": {"method": "r²SCAN", "program": "dft", "energy_above_hull_meV_per_atom": 5, "magnetic_order": "none"}, "notes_on_the_results": {"notes": ["By Löwdin's projections, Nb1's d orbitals hold 3.01 electrons, and dxy + dx²−y² − (dxz + dyz)/2 − dz² is +0.07, with z along the axis of Vzz; Nb2's d orbitals hold 3.00 electrons, and dxy + dx²−y² − (dxz + dyz)/2 − dz² is +0.06, with z along the axis of Vzz. These counts move charge from anions to cations, so they compare only between sites with like neighbours, and to about 0.03 electron. A positive imbalance makes Vzz more positive, but uneven p orbitals, which aren't counted, often outweigh it.", "Where the asymmetry is near 1, Vzz's sign and axis say little.", "The remaining notes are on the crystal's structure and ground state.", "The crystal's relaxation began in space group R3 with 34 atoms in the primitive cell, and ended within 0.03 Å of the higher symmetry of space group R3c."]}, "run_times": {"this_property": ["r²SCAN single point with electric field gradients (34 atoms, 100 k-points): 14 s on 16 vCPUs (AMD EPYC).", "r²SCAN single point (34 atoms, 100 k-points): 20 s on 16 vCPUs (AMD EPYC).", "Together these used 9.1 vCPU-minutes."]}}